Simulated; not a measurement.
{"step": "H2* → 2 H*", "covered_by": "CO*, 10 in the cell, or 9.9 a nm²", "face": "Rh(111)", "about": "Part of a network of reactions for the thermal atomic layer deposition of Rh on itself. The slab was cut from the crystal at rev-vdW-DF2's lattice (a = 3.811 Å), and is 6.6 Å thick, with its lowest 50% of atoms held. In rev-vdW-DF2's tests of this slab with Cl, CO and an adatom, a finer k-mesh than the energies' moved an energy of adsorption by up to 0.01 eV (0.6%), a wider cell (where the site was the same) by 0.04 eV (2.1%), and more held layers by 0.06 eV (3.0%), where the percentages are of those energies' mean size. The clean slab has no moment in rev-vdW-DF2, but r²SCAN+rVV10 has a magnetic state that is 3 meV an atom lower, which isn't used.", "method": "Plane-wave PAW DFT in our DFT code. rev-vdW-DF2 made the structures and vibrations, from starts that learned potentials proposed, and r²SCAN+rVV10, optB88-vdW and RPBE are single points on those structures. optB88-vdW is close kin to rev-vdW-DF2, so their agreement shows little. RPBE has no dispersion, so it binds large fragments too weakly, to the slab and to each other. A star marks what is adsorbed. Energies are electronic, with no zero-point energy unless they say so. PET-MAD ran with D3 dispersion. The slab is Rh64, with its lowest 32 atoms held, in a cell of 1.01 nm² by 22.5 Å, with a dipole correction. Its k-mesh is 2×2 shifted for structures and 3×3 shifted for energies, which are extrapolated from a Gaussian smearing of 0.2 eV. Each energy had a search for lower electronic states. rev-vdW-DF2's also tested for a magnet, and the other methods have spin only where it found one. In a bond or a structure the slab's atoms are marked (s) and the layer's (l), and z is from the slab's highest atom under the layer alone. Atoms count as bonded within 1.22 times the sum of their covalent radii plus 0.1 Å, and hollows of different stacking aren't told apart. Wavenumbers are with the slab held still, so by the reduced mass the stretch of a bond to one of its atoms is too low, by up to about half where that atom is much the lighter. The layer is held still too, so the stretch of a heavy atom's bond to one of its light atoms can be several times too low. The layer's copies are spectators, and whatever the equation names is added to them. Every structure has that same count, which stay whole on the slab but are arranged anew, and its energy is taken against the layer alone, as its own search arranged it, which needn't be the lowest way. What is added can squeeze the spectators into the rest of a small cell, which can cost more than on a wide face at this coverage. Only a metal atom that is added, bare or in a complex, may bond to spectators, and not if one of its ligands is their like. Any other bond to one counts as another species, and so as another step. Whether such a layer would form, or last at a process's temperature, isn't tested here. Each reactant and product is at its lowest found, in a cell of its own with the whole layer. But H2* was sought by landing the free molecule, so a lower form may lie behind a barrier. A path may pass through such a form, and the values still count from the given one.", "the_layer_alone_in_rev-vdW-DF2": {"copies_by_their_bonds": {"C to 3 Rh": 6, "C to 2 Rh": 2, "C to 1 Rh": 2}}, "search": "The learned potential PET-MAD began 18 scans and 40 guesses with the bonds half made, tried tops in 64 further arrangements of the spectators, and refined the lowest. DFT tried 3 of its lowest paths, and a lower one may exist. Moves between sites, of the spectators too, are taken to be faster than the step.", "known_errors": ["Against 15 barriers of small molecules on Ru, Rh, Ir and NiAl, derived from measurements (three are those of functionals that match molecular beams, one of them RPBE), the mean absolute error was 0.41 eV (46% of the mean size) in rev-vdW-DF2, 0.50 (55%) in r²SCAN+rVV10, 0.35 (39%) in optB88-vdW and 0.16 (18%) in RPBE. On average rev-vdW-DF2 put the 7 from the gas 0.56 eV (77%) too low, the 5 splittings on the surface 0.29 eV (31%) too low and the 3 recombinations 0.28 eV (22%) too high. In rev-vdW-DF2, 29 differences between them of over 0.2 eV (0.87 on average) were 58% off, and 86% had the right sign. So rev-vdW-DF2 missed our pass mark (0.2 eV and 25%, with differences under 50% off and 85% right in sign). RPBE met it. Trends between faces are barely tested. No measured case had a halogen, a precursor or a large ligand, or was on Mo or a silicide.", "That check is of clean faces. Among spectators only two values were checked, water's binding among O on Ru and CO's barrier to burning among O on Rh (with 0.44 of a layer, against the measured 0.5), and the mean absolute error was 0.18 eV (20% of the mean size) in rev-vdW-DF2, 0.33 (37%) in r²SCAN+rVV10, 0.18 (21%) in optB88-vdW and 0.27 (30%) in RPBE. These are too few for a pass.", "A lower arrangement may exist. A fragment that is no step's reactant has seldom had such a start.", "Of 161 random states and tops on covered faces, a search twice as long from another seed found one lower by over 0.1 eV for 29 (18%), by 1.12 eV at most, and only a higher one for 25. It found one for 1 of the 2 that had none.", "In 14 random cases with no spin in the narrower cells, VASP's r²SCAN+rVV10 gave the saddles' heights over their two ends within 0.008 eV of this program's on average (1.0% of their mean size), and 0.04 eV at worst."], "outcome": "The top is a saddle that was converged on DFT's forces, with a negative curvature along its mode. DFT relaxations from its two sides gave the structures before and after it. Those could stop at 0.05 eV/Å, so either may be a shelf and no true minimum.", "top_above_the_reactants_eV": {"covered": {"rev-vdW-DF2": 0.08, "r²SCAN+rVV10": 0.05, "optB88-vdW": 0.11, "RPBE": 0.11, "range": "0.06 eV, of values near zero (0.06 eV without RPBE)"}, "clean": {"rev-vdW-DF2": 0.02, "r²SCAN+rVV10": 0.01, "optB88-vdW": 0.04, "RPBE": 0.03}}, "top_above_the_free_molecule_eV": {"covered": {"rev-vdW-DF2": -0.06, "r²SCAN+rVV10": -0.28, "optB88-vdW": 0.03, "RPBE": 0.43, "range": "0.71 eV, 355% of their mean size (0.31 eV without RPBE)", "signs": "differ, but only by RPBE's"}, "clean": {"rev-vdW-DF2": -0.45, "r²SCAN+rVV10": -0.64, "optB88-vdW": -0.35, "RPBE": -0.19}}, "top_above_the_products_eV": {"covered": {"rev-vdW-DF2": 0.5, "r²SCAN+rVV10": 0.6, "optB88-vdW": 0.6, "RPBE": 0.73, "range": "0.23 eV, 38% of their mean size (0.10 eV without RPBE)"}, "clean": {"rev-vdW-DF2": 0.59, "r²SCAN+rVV10": 0.63, "optB88-vdW": 0.57, "RPBE": 0.55}}, "reaction_energy_eV": {"covered": {"rev-vdW-DF2": -0.42, "r²SCAN+rVV10": -0.55, "optB88-vdW": -0.49, "RPBE": -0.62, "range": "0.20 eV, 38% of their mean size (0.13 eV without RPBE)", "signs": "agree"}, "clean": {"rev-vdW-DF2": -0.57, "r²SCAN+rVV10": -0.62, "optB88-vdW": -0.53, "RPBE": -0.53}}, "rise_of_the_top_from_the_clean_face_eV": {"rev-vdW-DF2": 0.38, "r²SCAN+rVV10": 0.37, "optB88-vdW": 0.38, "RPBE": 0.62, "range": "0.25 eV, 57% of their mean size (0.01 eV without RPBE)", "signs": "agree"}, "entrance": "PET-MAD pressed the molecule through the layer onto the slab and lifted it off in several ways, and DFT relaxed only the highest point of the lowest one or two, with the height of its centre held and springs that keep its bonds from stretching far, which can raise it. A point whose layer then moved by over 0.8 Å is passed over, so the easiest way in may be lower. It lay 5.0 Å from the slab, and at 0.11 eV against the free molecule in rev-vdW-DF2. It was still 1.7 Å above the layer there, so that energy probably comes from bending the molecule or rearranging the layer, which weren't told apart. It may be a real cost of getting ready to bind, or may be the search's.", "rates": {"about": "By transition-state theory, at kT/h over the highest in free energy of the top and the two sides, with no tunnelling, diffusion or count of equivalent paths. Where two fragments meet, a constant is per site, and is to be multiplied by both coverages. The adsorbate's atoms vibrate harmonically on a rigid slab, with imaginary modes and those under 50 cm⁻¹ raised to that, which understates the entropy of what is loosely bound. They leave out the layer's own vibrations and the entropy of its arrangements.", "°C": [200, 300, 400], "forward": {"rev-vdW-DF2_zero_point_change_to_the_top_eV": -0.08, "rev-vdW-DF2_prefactor_over_the_top_at_300_°C_per_s": "5.5e+12", "log10_rate_constant_per_s": {"rev-vdW-DF2": [12.7, 12.7, 12.8], "r²SCAN+rVV10": [13.0, 13.0, 13.0], "optB88-vdW": [12.3, 12.4, 12.5], "RPBE": [12.3, 12.4, 12.5], "range": [0.7, 0.6, 0.5], "range_without_RPBE": [0.7, 0.6, 0.5]}}, "backward": {"rev-vdW-DF2_zero_point_change_to_the_top_eV": -0.02, "rev-vdW-DF2_prefactor_over_the_top_at_300_°C_per_s": "2.0e+13", "log10_rate_constant_per_s": {"rev-vdW-DF2": [8.1, 9.1, 9.8], "r²SCAN+rVV10": [7.1, 8.3, 9.1], "optB88-vdW": [7.1, 8.2, 9.1], "RPBE": [5.6, 7.0, 8.0], "range": [2.5, 2.1, 1.8], "range_without_RPBE": [1.0, 0.9, 0.7]}}, "from_the_gas": {"about": "Of an ideal gas that is trapped at every collision, and then either leaves or takes this step, on 15 sites a nm². It assumes a free way to where the path begins, which may be a ready hole in the layer, so the real chance may be orders of magnitude lower.", "collisions_per_site_and_s_at_10_Pa": [57000.0, 52000.0, 48000.0], "log10_chance_per_collision_if_the_way_in_is_free": {"rev-vdW-DF2": [-1.1, -1.2, -1.2], "r²SCAN+rVV10": [0.0, -0.1, -0.2], "optB88-vdW": [-2.1, -2.0, -1.9], "RPBE": [-6.3, -5.5, -4.9], "range": [6.3, 5.4, 4.7], "range_without_RPBE": [2.1, 1.9, 1.7]}}}, "in_rev-vdW-DF2": {"apart": {"H2*": "H to 1 Rh (×2)", "H*": "H to 3 Rh"}, "along_the_path": {"before": {"eV_against_the_top_on_the_structures_mesh": -0.08, "parting_H1–H2_Å": 0.87, "bonded": "H to 1 Rh (×2)"}, "top": {"eV_against_the_top_on_the_structures_mesh": 0.0, "parting_H1–H2_Å": 1.14, "bonded": "H to 1 Rh (×2)"}, "after": {"eV_against_the_top_on_the_structures_mesh": -0.2, "parting_H1–H2_Å": 1.93, "bonded": "H to 3 Rh; H to 1 Rh"}}, "at_the_top": {"bonds_to_the_slab_Å": {"H1–Rh(s)": [1.65], "H2–Rh(s)": [1.62]}, "bader_charge_e": 0.04, "bader_charges_e": {"H1": 0.03, "H2": 0.02}, "work_function_eV": {"the_layer_alone": 7.07, "with_it": 6.91}, "wavenumbers_cm-1": "741i 404 412 486 1747 1936", "to_the_nearest_spectators_Å": ["H1–C(l) 2.72", "H1–C(l) 2.75", "H2–C(l) 3.03"], "structure_Å": "H1 0.00 0.00 1.14; H2 0.02 1.09 1.47; Rh(s) 0.02 1.03 -0.14; C(l) -2.67 -0.49 1.29; C(l) 2.70 -0.49 1.29; C(l) 2.65 2.59 1.36"}}, "notes": ["In RPBE the reactant lies above the free molecule at this structure, so barriers and rates from that state mean little there."], "doubts": ["Some of these results are doubtful; see the notes after them."], "notes_on_the_results": {"doubts": ["On PET-MAD 30 of 40 starts of H2* on the clean face broke up, so it may split as it lands. Its state is only the lowest that stayed whole."]}, "run_times": ["a search for a fragment's layers with the learned potential PET-MAD (104 atoms): 1,546 s on 16 vCPUs (AMD EPYC).", "anneals by molecular dynamics, and relaxations with a learned potential, and not DFT (84 atoms): 80 s on one shared H100.", "relaxations with a learned potential, and not DFT (84 atoms): 2 s on one shared H100.", "rev-vdW-DF2 relaxation of a slab in our DFT code, 4 runs (84 atoms): 51 to 101 s each on 16 vCPUs (AMD EPYC).", "rev-vdW-DF2 single point on a slab in our DFT code, with a search for lower electronic states, 4 runs (84 to 86 atoms): 41 to 516 s each on 16 vCPUs (AMD EPYC, Intel Xeon).", "a search for a fragment's poses with the learned potential PET-MAD (66 atoms): 152 s on 16 vCPUs (AMD EPYC).", "a search for a step's saddles with the learned potential PET-MAD, 2 runs (66 to 86 atoms): 531 to 783 s each on 16 vCPUs (AMD EPYC).", "a search for a fragment's poses among spectators with the learned potential PET-MAD (86 atoms): 512 s on 16 vCPUs (Intel Xeon).", "rev-vdW-DF2 search for a saddle and its ends in our DFT code, with the learned potential PET-MAD choosing the steps (86 atoms): 802 s on 16 vCPUs (Intel Xeon).", "r²SCAN+rVV10 single point on a slab in our DFT code, with a search for lower electronic states, 2 runs (84 to 86 atoms): 127 to 141 s each on 16 vCPUs (AMD EPYC).", "optB88-vdW single point on a slab in our DFT code, with a search for lower electronic states, 2 runs (84 to 86 atoms): 64 to 146 s each on 16 vCPUs (AMD EPYC, Intel Xeon).", "RPBE single point on a slab in our DFT code, with a search for lower electronic states, 2 runs (84 to 86 atoms): 54 to 76 s each on 16 vCPUs (Intel Xeon).", "rev-vdW-DF2 force constants of an adsorbate by finite differences in our DFT code (86 atoms): 164 s on 16 vCPUs (AMD EPYC)."]}